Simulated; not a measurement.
{"formula": "BaAg2ZrBr8", "space_group": "P-1", "property": "relaxed structure and formation energy", "method": {"name": "r²SCAN+rVV10", "program": "dft"}, "notes": ["The hull is built from a list of measured and predicted phases of these elements, in the same method. Most of those were relaxed by a learned potential and then loosely by DFT, which in a few left the potential's cell as it was.", "In our tests the cohesive energies of 22 transition metals missed by 0.4 eV per atom on average, and a compound carries its elements' errors in proportion.", "A label such as Br1 counts that element's sites, in the structure's order.", "Our list of phases has no other structure of this formula, so none was compared.", "r²SCAN+rVV10 puts Cu's and Ag's filled d levels too high, so such a compound's gap is typically 1 to 2 eV too narrow, and can close."], "values": {"formation_energy_eV_per_atom": -1.388, "energy_above_hull_meV_per_atom": 55, "cohesive_energy_eV_per_atom": 3.59, "band_gap_eV": 1.9, "gap_is_direct": false, "least_direct_gap_eV": 1.96, "density_g_per_cm3": 4.8, "volume_Å3_per_atom": 31.2, "magnetic_order": "none", "dimensions_of_bonding": 3, "is_polar": false, "nearest_neighbours_Å": {"Zr–Br": 2.61, "Ag–Br": 2.63, "Ba–Br": 3.19}, "neighbours": {"Ag": "4 Br at 2.63 to 2.89 Å [AgBr₄, with angles of 92 to 153°]", "Ba": "6 Br (2 at 3.19, 2 at 3.23 and 2 at 3.33 Å) [BaBr₆ octahedron, angles 70 to 110°]", "Zr": "6 Br (2 at 2.61, 2 at 2.62 and 2 at 2.69 Å) [ZrBr₆ octahedron]", "Br1": "1 Zr at 2.69 Å, 1 Ag at 2.89 Å (Zr–Br–Ag 107°) and 1 Ba at 3.33 Å", "Br2": "1 Zr at 2.62 Å and 1 Ba at 3.23 Å", "Br3": "1 Zr at 2.61 Å and 1 Ag at 2.64 Å (Zr–Br–Ag 99°)", "Br4": "2 Ag at 2.63 and 2.81 Å (88° apart) and 1 Ba at 3.19 Å"}, "shortest_distances_of_other_pairs_Å": {"Ag–Ag": 3.77}, "lowest_mixture_of_other_formulas": [{"formula": "ZrBr4", "space_group": "P2/c", "share_of_atoms": 0.417, "formation_energy_eV_per_atom": -1.582, "structure_is_by_analogy": true}, {"formula": "AgBr", "space_group": "Fm-3m", "share_of_atoms": 0.333, "formation_energy_eV_per_atom": -0.436, "structure_is_from": "the Materials Project"}, {"formula": "BaBr2", "space_group": "Pnma", "share_of_atoms": 0.25, "formation_energy_eV_per_atom": -2.556, "structure_is_from": "the Materials Project"}], "energy_above_that_mixture_meV_per_atom": 55}, "structure": {"cell": {"a": 6.672, "b": 6.845, "c": 9.026, "alpha": 67.76, "beta": 89.5, "gamma": 79.61}, "sites": [["Ag", "2i", 0.4975, 0.2799, 0.2032], ["Ba", "1a", 0, 0, 0], ["Zr", "1b", 0, 0, 0.5], ["Br", "2i", 0.0625, 0.2914, 0.2135], ["Br", "2i", 0.1407, 0.2234, 0.6411], ["Br", "2i", 0.3628, 0.7762, 0.5075], ["Br", "2i", 0.4547, 0.7289, 0.0838]], "relaxed_in": "r²SCAN+rVV10", "before_relaxation": {"source": "a calculated one from the Alexandria database", "space_group": "P-1", "cell": {"a": 6.962, "b": 7.498, "c": 9.175, "alpha": 69.55, "beta": 89.11, "gamma": 80.28}, "sites": [["Ag", "2i", 0.4852, 0.3346, 0.191], ["Ba", "1a", 0, 0, 0], ["Zr", "1b", 0, 0, 0.5], ["Br", "2i", 0.0942, 0.2466, 0.2245], ["Br", "2i", 0.1331, 0.206, 0.6454], ["Br", "2i", 0.3465, 0.7819, 0.526], ["Br", "2i", 0.4279, 0.7351, 0.0714]]}}, "notes_on_the_results": {"notes": ["DFT reaches this structure both by itself and after a learned potential has taken the relaxation's first steps. No distortion of lower symmetry was looked for, except any that an order of spins or orbitals brings, so the crystal may be unstable against one.", "Through its 4 Br, Ag shares an edge with 1 Ag, and corners with 3 Ba and 2 Zr. Through its 6 Br, Ba shares edges with 2 Zr, and corners with 6 Ag. Through its 6 Br, Zr shares edges with 2 Ba, and corners with 4 Ag.", "The formation energy is relative to fcc Ag, bcc Ba, ω-Zr (lower in r²SCAN+rVV10 than its usual form) and solid Br₂.", "No moments survive from a start with parallel spins.", "The band gap is indirect, from the zone-boundary point k = (0, 0, 0.5) to the zone-boundary point k = (0.5, 0, −0.5). The least direct gap lies at the zone-boundary point k = (0.5, 0, −0.5). Here k is in the reciprocal axes of the conventional cell."], "on_the_method": {"known_error": "On compounds with a large volume per atom in our tests, it missed measured formation enthalpies by 0.06 eV per atom and volumes by 1.7% on average. Its competing phases and elements may have used any of our builds. Put on one zero, their energies agreed within 0.13 meV per atom in nine of ten, but about one magnetic run in fifty ended in another state."}}, "run_times": {"relaxation_and_ground_state": ["The learned potential PET-MAD, first guess at the structure, which DFT may not use (12 atoms): 12 s on 4 vCPUs (AMD EPYC).", "r²SCAN+rVV10 single point, 3 runs (12 atoms): from 6 s (120 k-points) to 11 s (24 k-points, spin-polarised) on 16 vCPUs, summing to 25 s.", "r²SCAN+rVV10 relaxation, 3 runs (12 atoms): from 5 s (18 k-points, 2 steps) to 17 s (18 k-points, 7 steps) on 16 vCPUs, summing to 28 s.", "r²SCAN+rVV10 single point with band energies, 2 runs (12 atoms, 32 k-points): 14 s (bands at 45 k-points) and 18 s (bands at 105 k-points) on 16 vCPUs (Intel Xeon).", "Together these used 23 vCPU-minutes."]}}